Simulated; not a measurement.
{"formula": "BaCuTeF", "space_group": "P4/nmm", "property": "relaxed structure and ground state", "method": {"name": "r²SCAN+rVV10", "program": "dft", "spin_orbit_shift_from": {"band gap": "r²SCAN+rVV10+SOC", "formation energy": "r²SCAN+rVV10+SOC"}, "in_general": "The crystal is relaxed with density functional theory in a plane-wave PAW code, using r²SCAN+rVV10, with spin. That is r²SCAN, a meta-GGA functional, with the nonlocal rVV10 term for dispersion forces. DFT starts from a learned potential's guess (PET-MAD or PET-OMat) where that lies near the starting structure, and from the starting structure too where the guess goes far. A few collinear magnetic orders are tried wherever a moment survives, and the relaxation keeps the starting symmetry unless such an order lowers it. All this is at 0 K, for perfectly ordered crystals, without zero-point energy, spin–orbit coupling or a Hubbard U."}, "values": {"volume_Å3_per_atom": 22.53, "density_g_per_cm3": 6.4, "formation_energy_eV_per_atom": -2.161, "cohesive_energy_eV_per_atom": 4.6, "band_gap_eV": 1.17, "least_direct_gap_eV": 1.17, "formation_energy_with_spin_orbit_eV_per_atom": -2.156, "band_gap_with_spin_orbit_eV": 1.01, "magnetic_order": "none"}, "structure": {"origin_choice": 2, "cell": {"a": 4.405, "c": 9.288}, "sites": [["Ba", "2c", 0.25, 0.25, 0.3426], ["Cu", "2a", 0.75, 0.25, 0], ["Te", "2c", 0.25, 0.25, 0.8387], ["F", "2b", 0.75, 0.25, 0.5]], "relaxed_in": "r²SCAN+rVV10", "starting_structure": "a calculated one from the Materials Project", "before_relaxation": {"space_group": "P4/nmm", "origin_choice": 2, "cell": {"a": 4.449, "c": 9.527}, "sites": [["Ba", "2c", 0.25, 0.25, 0.3412], ["Cu", "2a", 0.75, 0.25, 0], ["Te", "2c", 0.25, 0.25, 0.8409], ["F", "2b", 0.75, 0.25, 0.5]]}}, "notes_on_the_results": {"notes": ["Relaxed BaCuTeF: space group P4/nmm, 8 atoms in the primitive cell, 22.53 Å³ per atom, 6.40 g/cm³", "Neighbours: Ba has 4 F at 2.64 Å and 4 Te at 3.54 Å [BaF₄Te₄ square antiprism]. Cu has 4 Te at 2.66 Å and 4 Cu at 3.11 Å [CuTe₄ tetrahedron]. Te has 4 Cu at 2.66 Å and 4 Ba at 3.54 Å. F has 4 Ba at 2.64 Å. The shortest Ba–Cu distance is 3.87 Å.", "Formation energy: −2.161 eV per atom, from bcc Ba (space group Im-3m), fcc Cu (space group Fm-3m), trigonal Te (space group P3_121) and F₂ molecules.", "Magnetism: no moments survive from a start with parallel spins.", "Band gap (r²SCAN+rVV10): 1.17 eV, direct, at Γ.", "Band gap in r²SCAN+rVV10, with spin–orbit coupling: 1.01 eV, against 1.17 eV without it. With it the gap is direct, or nearly so.", "In r²SCAN+rVV10 the coupling raises the formation energy by 0.005 eV per atom, to −2.156."]}, "run_times": {"this_calculation": ["r²SCAN+rVV10 single point, 3 runs (8 atoms): from 4 s (75 k-points) to 8 s (75 k-points, spin-polarised) on 4 vCPUs, summing to 18 s.", "r²SCAN+rVV10 relaxation (8 atoms, 75 k-points, 5 steps): 7 s on 4 vCPUs (Intel Xeon 6975P-C).", "r²SCAN+rVV10 single point with band energies (8 atoms, 75 k-points, bands at 58 k-points): 7 s on 16 vCPUs (AMD EPYC).", "r²SCAN+rVV10 single point with band energies (8 atoms, 75 k-points, bands at 3 k-points): 14 s on 4 vCPUs (Intel Xeon Platinum 8259CL).", "r²SCAN+rVV10+SOC single point with band energies (8 atoms, 75 k-points, bands at 9 k-points): 12 s on 4 vCPUs (AMD EPYC).", "r²SCAN+rVV10+SOC single point with band energies (8 atoms, 75 k-points, with a search for the band edges over many further k-points): 9 s on 16 vCPUs (AMD EPYC).", "Together these used 7.7 vCPU-minutes."]}}